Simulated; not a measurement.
{"formula": "SrHfSb2", "space_group": "R-3m", "property": "optical response and colour of a metal", "method": {"name": "r²SCAN+rVV10", "program": "dft", "known_error": "In our tests on 21 metals, its reflectance near 633 nm missed the measured one by 4 percentage points in the median, but by 19 to 28 in copper, TiN and AuAl₂, and in an earlier test by 38 in VN."}, "notes": ["The spectrum is that of independent particles, without local fields or spin–orbit coupling. The free electrons' damping isn't calculated, but taken as 0.1 eV. The transitions between bands are smeared by 0.1 eV, and their lifetimes, which would smooth peaks and dips, are left out.", "A reflectance is a flat surface's at normal incidence, and the colour is that of its mirror reflection in daylight. They and ε are means over polarisations. The film is free-standing and has that mean ε, and the sunlight is AM1.5G. The sphere is far smaller than the wavelength, and a value for a range is a mean over photon energy. The dip is the lowest clear local minimum from 390 to 750 nm, and its place is only rough.", "The lowest plasmon is taken as the first energy at which ε₁ rises through zero with an ε₂ under 2, or under 5 if that zero is sharp. The strongest peak of energy loss can lie far higher. Over 8 eV ε₁ often grazes zero, so the plasmon can be many eV wide, and another zero could have counted. Its energy hasn't been tested against measurement."], "values": {"unscreened_plasma_energy_of_free_electrons_eV": 2.34, "least_unscreened_plasma_energy_over_polarisations_eV": 1.93, "polarisation_of_plasmon_and_onset": "across c", "lowest_plasmon_eV": 14.5, "interband_onset_eV": null, "reflectance_percent": {"450 nm": 32, "550 nm": 32, "633 nm": 47, "650 nm": 48}, "permittivity_at_633_nm": {"ε1": -0.07, "ε2": 10}, "dip_in_reflectance": {"wavelength_nm": 490, "reflectance_percent": 30}, "interband_ε2": {"0.5 eV": 2.1, "0.75 eV": 2.9, "1 eV": 20, "1.25 eV": 21, "1.5 eV": 19, "2 eV": 9.4, "3 eV": 10, "5 eV": 8.7}, "plasmonic_quality_−ε1/ε2_at_633_nm": 0.01, "colour_CIELAB": {"L*": 66, "a*": 12, "b*": 4, "C*": 13}, "sunlight_absorbed_by_an_opaque_piece_percent": 58, "daylight_through_a_10_nm_film_percent": 48, "width_of_hyperbolic_range_eV": 0.0, "absorption_of_a_small_sphere_in_water_um2_per_um3": {"400 to 700 nm": 15, "700 to 1350 nm": 5.0}, "mean_interband_ε2_from_800_to_2500_nm": 14}, "structure": {"cell": {"a": 4.268, "c": 22.553}, "sites": [["Sr", "3a", 0, 0, 0], ["Hf", "3b", 0, 0, 0.5], ["Sb", "6c", 0, 0, 0.2375]], "relaxed_in": "r²SCAN+rVV10", "starting_structure": "a calculated one from the Alexandria database"}, "ground_state": {"method": "r²SCAN+rVV10", "program": "dft", "energy_above_hull_meV_per_atom": 0, "magnetic_order": "none"}, "notes_on_the_results": {"notes": ["The free electrons' plasma energy is 2.34 eV (2.5 across c and 1.9 along c). The plasmon is given for light polarised across c, where the crystal conducts best. That polarisation's ε₁ first rises through zero at 0.54 eV, but with an ε₂ of 5.7 that is too damped to count as a plasmon. The lowest zero that is sharp, or has little loss, is the plasmon at 14.50 eV.", "Up to 8 eV, the mean ε₂ of the transitions between bands has local peaks of 21 at 1.2 eV and 12 at 4.4 eV. For light polarised across c, the ε₂ of the transitions between bands is already over 1 at 0.3 eV, the lowest energy that is looked at, so no onset is given. A clear window, in which it stays under 1 just above the plasmon, is looked for only where the plasmon lies under 5 eV.", "At 633 nm, by axis, ε is −4.1 + 11i across c and 8.0 + 8.5i along c. Depending on the polarisation, it reflects 53% across c and 34% along c, a contrast of 19 points.", "Between 0.5 and 5 eV, a small sphere of it in water absorbs with its most prominent peak at 2.14 eV, where its cross-section for each volume is 21 μm² per μm³ and ε is −0.60 + 7.3i for the polarisation that absorbs most. By 5 eV that cross-section has risen further, to 53. The sphere's plasmon needs ε₁ near −3.5 and a small ε₂.", "From 4.84 eV to 5.50 eV, ε₁ is negative for one polarisation and positive for another, and that is the widest of several such stretches. But to count as hyperbolic it has to be larger in size than ε₂ in both, and no such range is 0.05 eV wide. Within that stretch it comes nearest at 5.16 eV, where ε is −1.2 + 9.9i across c and 1.0 + 9.0i along c."]}, "run_times": {"this_property": ["r²SCAN+rVV10 single point with independent-particle optics (4 atoms, 500 k-points, 43 empty bands): 22 min on 4 vCPUs (AMD EPYC)."]}}